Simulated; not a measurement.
{"formula": "Be2B", "space_group": "Fm-3m", "property": "the elastic constants, and the bulk, shear and Young's moduli, in a hybrid", "method": {"name": "small strains in a hybrid, starting from the crystal as relaxed in HSEsol", "program": "dft", "run_in": "HSEsol", "as_run": ["The DFT code strained the relaxed crystal in HSEsol. Its stresses are corrected for a coarse k-mesh by runs of r²SCAN. r²SCAN has next to no gap there, so that correction is rough."], "in_general": "The crystal is strained slightly along each independent direction, in the hybrid that relaxed it and its own magnetic order. Each cell's atoms are relaxed on a coarse k-mesh, and r²SCAN's change of stress on a fine one corrects for that, except in a magnetic or correlated insulator, or where a strain nearly closes r²SCAN's gap. The moduli are Hill's means at 0 K. The DFT code relaxes the crystal and each strained cell's atoms, and gives the stresses. Our own scripts combine them and fit the constants."}, "caution": "Some of these results are doubtful; see the notes after them.", "structure": {"cell": {"a": 4.548}, "sites": [["Be", "8c", 0.25, 0.25, 0.25], ["B", "4a", 0, 0, 0]], "relaxed_in": "HSEsol", "starting_structure": "a measured one from the Crystallography Open Database"}, "values": {"bulk_modulus_in_GPa": 153, "shear_modulus_in_GPa": 110, "Young's_modulus_in_GPa": 266}, "notes_on_the_results": {"notes": ["The DFT code strained the relaxed crystal in HSEsol. Its stresses are corrected for a coarse k-mesh by runs of r²SCAN. r²SCAN has next to no gap there, so that correction is rough.", "Elastic constants in GPa (atoms relaxed under strains of about 2%): C₁₁ = 260, C₁₂ = 99.0, C₄₄ = 136.", "A polycrystal, by Hill's mean: bulk modulus 153 GPa, shear modulus 110 GPa, Young's modulus 266 GPa, Poisson's ratio 0.21.", "With 1,331 k-points on the coarse mesh in place of 1,000, the bulk and shear moduli are 152 and 107 GPa, and single strains' stiffnesses move by up to 7%.", "Held at the hybrid's lattice and not its own, and with its atoms relaxed, r²SCAN gives a bulk modulus of 155 GPa and a shear modulus of 122 GPa."], "on_the_method": {"caveats": ["With 1,331 k-points on the coarse mesh in place of 1,000, the bulk and shear moduli are 152 and 107 GPa, and single strains' stiffnesses move by up to 7%."]}}, "run_times": {"this_calculation": ["r²SCAN relaxation in a fixed cell for the elastic constants (3 atoms, 23×23×23 k-mesh, 1 step): 4 s on 4 vCPUs (AMD EPYC).", "r²SCAN relaxation in a fixed cell for the elastic constants, 2 runs (3 atoms, 23×23×23 k-mesh, 3 steps): 6 to 7 s each on 16 vCPUs (AMD EPYC).", "HSEsol relaxation in a fixed cell for the elastic constants, 2 runs (3 atoms, 10×10×10 k-mesh): 21 s (3 steps) and 38 s (4 steps) on 16 vCPUs (Intel Xeon).", "r²SCAN single point for the elastic constants, 6 runs (3 atoms): from 2 s (10×10×10 k-mesh) to 8 s (23×23×23 k-mesh) on 4 vCPUs, summing to 25 s.", "HSEsol single point for the elastic constants, 2 runs (3 atoms, 11×11×11 k-mesh): 18 to 26 s each on 16 vCPUs (AMD EPYC).", "Together these used 33 vCPU-minutes."]}}